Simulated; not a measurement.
{"formula": "KTlWSe4", "space_group": "P2_1/m", "property": "electric field gradients and quadrupole couplings", "method": {"name": "r²SCAN+rVV10", "program": "dft", "known_error": "In our tests on 74 crystals, 83 quadrupole couplings of various elements lay typically 10% from the measured ones, and within 25% four times in five, though small ones can be far off."}, "notes": ["The gradients are for atoms at rest. Vzz is the tensor's principal value of largest size. A coupling is the size of eQVzz/h, for the isotope's tabulated quadrupole moment Q (Stone, IAEA, INDC(NDS)-0833, 2021). A site's number counts its element's sites in the structure's order.", "Spin–orbit coupling is left out, which can move the gradients at and beside Tl and W. In our tests it moved some heavy elements' by next to nothing, and Bi's in Bi₂Se₃ by over half.", "We haven't compared a gradient at Tl and W with measurement, so the known error doesn't cover it.", "The remaining notes are on the crystal's structure and ground state.", "The gap in r²SCAN+rVV10 is typically 20 to 30% too narrow, by our tests."], "caution": "Some of these results are doubtful; see the notes after them.", "values": {"sites": {"K": {"Vzz_1e21_V_per_m2": -1.14, "asymmetry": 0.85, "Vzz_axis": "towards a neighbouring Se", "isotope": "39K", "quadrupole_coupling_size_MHz": 1.66, "highest_NQR_line_MHz": 0.927}, "Tl": {"Vzz_1e21_V_per_m2": 1.12, "asymmetry": 0.32}, "W": {"Vzz_1e21_V_per_m2": 5.01, "asymmetry": 0.45}, "Se1": {"Vzz_1e21_V_per_m2": -3.66, "asymmetry": 0.14}, "Se2": {"Vzz_1e21_V_per_m2": 2.44, "asymmetry": 0.8}, "Se3": {"Vzz_1e21_V_per_m2": -2.92, "asymmetry": 0.84}}}, "structure": {"cell": {"a": 6.8, "b": 7.107, "c": 9.542, "beta": 109.9}, "sites": [["K", "2e", 0.2024, 0.25, 0.0181], ["Tl", "2e", 0.3037, 0.25, 0.5868], ["W", "2e", 0.8182, 0.25, 0.2201], ["Se", "2e", 0.5758, 0.25, 0.3411], ["Se", "2e", 0.6635, 0.25, 0.9617], ["Se", "4f", 0.0358, 0.5087, 0.2985]], "relaxed_in": "r²SCAN+rVV10", "starting_structure": "a calculated one from the Alexandria database"}, "ground_state": {"method": "r²SCAN+rVV10", "program": "dft", "energy_above_hull_meV_per_atom": 43, "magnetic_order": "none"}, "notes_on_the_results": {"notes": ["Where the asymmetry is near 1, Vzz's sign and axis say little."]}, "run_times": {"this_property": ["r²SCAN+rVV10 single point with electric field gradients (14 atoms, 96 k-points): 17 s on 16 vCPUs (Intel Xeon)."]}}